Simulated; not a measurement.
{"formula": "La2Y3Pt4", "space_group": "P2_1/c", "property": "relaxed structure and formation energy", "method": {"name": "r²SCAN", "program": "our DFT code", "known_error": "On alloys and other crystals with few anions or none in our tests, it missed measured formation enthalpies by 0.05 eV per atom and volumes by 1.5% on average. Its competing phases and elements may have used any of our builds. Put on one zero, their energies agreed within 0.13 meV per atom in nine of ten, but about one magnetic run in fifty ended in another state."}, "notes": ["A learned potential took the relaxation's first steps, and DFT finished it. No distortion of lower symmetry was looked for, except any that an order of spins or orbitals brings, so the crystal may be unstable against one.", "The values with spin–orbit coupling rest on a further run, with no atom moved. All the others leave it out. In our tests on six compounds, our DFT code and VASP differed by 0.01 eV per atom on average in the coupling's effect on the formation energy.", "The hull is built from a list of measured and predicted phases of these elements, in the same method. Most of those were relaxed by a learned potential and then loosely by DFT, which in a few left the potential's cell as it was.", "In our tests the cohesive energies of 22 transition metals missed by 0.4 eV per atom on average, and a compound carries its elements' errors in proportion.", "The states at the Fermi level are averaged over about 0.1 eV.", "A label such as Y1 counts that element's sites, in the structure's order.", "The formation energy is relative to double hcp La, hcp Y (ferromagnetic in r²SCAN, unlike the real metal; the moments lower that metal by about 40 meV per Y atom) and fcc Pt.", "Our list of phases has no other structure of this formula, so none was compared."], "values": {"formation_energy_eV_per_atom": -1.214, "energy_above_hull_meV_per_atom": 0, "cohesive_energy_eV_per_atom": 5.99, "band_gap_eV": 0.0, "states_at_fermi_level_per_eV_per_atom": 0.77, "unenhanced_sommerfeld_coefficient_mJ_per_K2_per_mol_of_atoms": 1.8, "density_g_per_cm3": 9.95, "volume_Å3_per_atom": 24.58, "magnetic_order": "none", "formation_energy_with_spin_orbit_eV_per_atom": -1.193, "band_gap_with_spin_orbit_eV": 0.0, "states_at_fermi_level_with_spin_orbit_per_eV_per_atom": 0.71, "dimensions_of_bonding": 3, "is_polar": false, "nearest_neighbours_Å": {"Y–Pt": 2.86, "Pt–Pt": 2.87, "La–Pt": 3.02}, "neighbours": {"La": "7 Pt (6 at 3.02 to 3.30 and 1 at 3.78 Å), 8 Y at 3.60 to 4.11 Å and 1 La at 3.97 Å", "Y1": "6 Pt (2 at 2.94, 2 at 2.97 and 2 at 3.18 Å), 4 Y at 3.45 Å and 4 La (2 at 3.60 and 2 at 3.61 Å)", "Y2": "6 Pt at 2.86 to 3.05 Å, 2 Y at 3.45 Å and 5 La at 3.79 to 4.01 Å", "Pt1": "1 Pt at 2.87 Å, 5 Y at 2.91 to 3.18 Å and 3 La (1 at 3.02, 1 at 3.26 and 1 at 3.30 Å)", "Pt2": "4 Y at 2.86 to 3.05 Å, 1 Pt at 2.96 Å and 4 La (3 at 3.09 to 3.24 and 1 at 3.78 Å)"}, "lowest_mixture_of_other_formulas": [{"formula": "YPt", "space_group": "Pnma", "share_of_atoms": 0.667, "formation_energy_eV_per_atom": -1.351, "structure_is_from": "the Materials Project"}, {"formula": "La7Pt3", "space_group": "P6_3mc", "share_of_atoms": 0.247, "formation_energy_eV_per_atom": -0.844, "structure_is_from": "the Materials Project"}, {"formula": "La4Pt3", "space_group": "R-3c", "share_of_atoms": 0.086, "formation_energy_eV_per_atom": -1.126, "structure_is_from": "Alexandria"}], "energy_above_that_mixture_meV_per_atom": -8}, "structure": {"cell": {"a": 7.62, "b": 7.651, "c": 8.024, "beta": 108.97}, "sites": [["La", "4e", 0.3013, 0.1769, 0.4104], ["Y", "2a", 0, 0, 0], ["Y", "4e", 0.2549, 0.6634, 0.2505], ["Pt", "4e", 0.0012, 0.1341, 0.6255], ["Pt", "4e", 0.4063, 0.5387, 0.6311]], "relaxed_in": "r²SCAN", "before_relaxation": {"source": "a calculated one from the Alexandria database", "space_group": "P2_1/c", "cell": {"a": 7.675, "b": 7.711, "c": 7.979, "beta": 108.91}, "sites": [["La", "4e", 0.3012, 0.1772, 0.4126], ["Y", "2a", 0, 0, 0], ["Y", "4e", 0.2544, 0.6643, 0.2509], ["Pt", "4e", 0.0024, 0.134, 0.6271], ["Pt", "4e", 0.4067, 0.5376, 0.6328]]}}, "notes_on_the_results": {"notes": ["The relaxed crystal is itself among the listed phases, one from Alexandria.", "No lower state came from starting with parallel spins."]}, "run_times": {"relaxation_and_ground_state": ["The learned potential PET-MAD, first guess at the structure, which DFT may not use (18 atoms): 14 s on 4 vCPUs (AMD EPYC).", "Our DFT code, r²SCAN single point (18 atoms, 3×3×3 k-mesh, spin-polarised): 45 s on 4 vCPUs (AMD EPYC).", "Our DFT code, r²SCAN single point, 4 runs (18 atoms): from 14 s (72 k-points, light settings) to 22 s (252 k-points) on 16 vCPUs, summing to 71 s.", "Our DFT code, r²SCAN relaxation (18 atoms, 90 k-points, 6 steps): 31 s on 16 vCPUs (AMD EPYC).", "Our DFT code, r²SCAN single point with band energies (18 atoms, 5×5×5 k-mesh, bands at 171 k-points): 37 s on 16 vCPUs (AMD EPYC).", "Our DFT code, r²SCAN single point with density of states (18 atoms, 40 k-points, 320-point k-mesh for the density of states): 17 s on 16 vCPUs (AMD EPYC).", "Our DFT code, r²SCAN+SOC single point with density of states (18 atoms, 40 k-points, 320-point k-mesh for the density of states): 73 s on 16 vCPUs (AMD EPYC).", "Together these used 65 vCPU-minutes."]}}